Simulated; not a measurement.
{"formula": "Ti5TaOs4", "space_group": "P4/mmm", "property": "Bader charges", "method": {"name": "r²SCAN, with Bader's analysis of the density", "program": "our DFT code", "known_error": "In our tests on over 100 crystals, our DFT code's and VASP's mean charges of an element differed by 0.01 e in the median, and by about 0.3 e at most, in perchlorates, where our DFT code's match a calculation with all the electrons."}, "notes": ["Sites are numbered by element in the order of the structure's list, and are given only where an element's atoms differ by 0.05 e or more.", "A Bader charge is not an oxidation state: in a salt it's usually smaller, and in an alloy it also counts how the atoms share the space.", "Our own script averages the atoms' charges, and gives any maximum of the density on a bond between two like atoms of a non-metal or metalloid to those atoms.", "Electrons between the atoms, as in an electride, count as an atom's unless the density has a maximum there.", "The values leave out spin–orbit coupling."], "values": {"mean_charges_e": {"Ti": 1.42, "Ta": -0.67, "Os": -1.6}, "charges_of_unlike_sites_e": {"Ti1": 1.53, "Ti2": 1.52, "Ti3": 1.26, "Os1": -1.54, "Os2": -1.67}, "mean_basin_volumes_Å3": {"Ti": 9.1, "Ta": 21.8, "Os": 21.1}}, "structure": {"cell": {"a": 3.081, "c": 15.963}, "sites": [["Ti", "1a", 0, 0, 0], ["Ti", "2g", 0, 0, 0.1931], ["Ti", "2g", 0, 0, 0.385], ["Ta", "1d", 0.5, 0.5, 0.5], ["Os", "2h", 0.5, 0.5, 0.0966], ["Os", "2h", 0.5, 0.5, 0.2902]], "relaxed_in": "r²SCAN", "starting_structure": "a calculated one from the Alexandria database"}, "ground_state": {"method": "r²SCAN", "program": "our DFT code", "energy_above_hull_meV_per_atom": 16, "magnetic_order": "none"}, "run_times": {"this_property": ["Our DFT code, r²SCAN single point with Bader charges (10 atoms, 576 k-points): 60 s on 4 vCPUs (Intel Xeon)."]}}